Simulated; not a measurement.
{"formula": "Cu2NiO4", "space_group": "I4_1/a", "property": "band gap", "method": {"name": "HSE06, without phonons or spin–orbit coupling", "program": "dft", "known_error": "In our tests on 44 magnetic insulators of 3d metals, HSE06 missed the measured gap, mostly an edge of absorption, by 0.7 eV on average, and was usually too wide."}, "notes": ["HSE06's band edges were sought on its k-mesh, at points where the ground state's bands lie at or near their edges, and where its own levels pointed to a narrower gap. So a place that symmetry doesn't fix is usually taken from those bands, and is only rough.", "Coordinates of k are in the reciprocal axes of the conventional cell.", "The remaining notes are on the crystal's structure and ground state.", "r²SCAN binds monovalent Cu in oxides too weakly against divalent Cu and the metal, by about 0.1 eV for each Cu atom in our test against measurement. So it makes Cu₂O unstable against CuO and Cu, though the real one is stable.", "r²SCAN+U can choose the wrong magnetic order, or give one to a crystal that really has none."], "structure": {"origin_choice": 2, "cell": {"a": 5.286, "c": 9.634}, "sites": [["Cu", "8c", 0, 0, 0], ["Ni", "4b", 0, 0.25, 0.625], ["O", "16f", 0.1758, 0.0471, 0.8383]], "relaxed_in": "r²SCAN+U (U = 2.4 eV on Ni)", "starting_structure": "a calculated one from the Materials Project"}, "values": {"band_gap_eV": 1.72, "gap_type": "indirect", "valence_top_at": "zone-boundary point k = (0.5, 0.5, 0)", "conduction_bottom_at": "Γ", "least_direct_gap_eV": 2.03, "least_direct_gap_at": "near k = (0.25, 0.25, 0)", "sizes_of_the_largest_moments_within_atomic_spheres_μB": {"Ni": 1.73}}, "ground_state": {"method": "r²SCAN+U", "program": "dft", "energy_above_hull_meV_per_atom": 76, "band_gap_eV": 0.75, "magnetic_order": "antiferromagnetic"}, "run_times": {"this_property": ["HSE06 single point with band energies (14 atoms, 4×4×4 k-mesh, bands at 1 k-point, spin-polarised): 66 s on 16 vCPUs (AMD EPYC)."]}}